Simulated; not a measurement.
{"formula": "Sr2TaNbO6", "space_group": "Fm-3m", "property": "orbital make-up of the electronic states", "method": {"name": "r²SCAN, with Löwdin's projections of the states", "program": "our DFT code", "known_error": "In our tests on 61 crystals, our DFT code and VASP agreed within 0.05 eV on a centre and 1 point on a share nine times in ten, but another choice of orbitals often changes a share by 10 to 60% of itself, and typically moves a centre by 0.1 eV, or by 0.3 for an early metal's d and 0.7 for a metal's p."}, "notes": ["Our DFT code projects the states on free atoms' orbitals, made orthogonal by Löwdin's method, and our own script averages over energy, so counts and shares are approximate.", "A shell's centre is the mean energy of the middle 80% of its filled states, over all its element's atoms, and its marks are the means around their 10% and 90% points. Its count includes its share of the bonds, so a formally empty shell has one too.", "What a shell has below the lowest energy that is counted, as in the 2s bands of N, O and F, is left out, so its count can be short.", "Energies are from the Fermi level, and states are counted down to −12 eV. A shell may have gaps between its marks, so its centre is a mean and needn't be a level. Weight in a distant band can pull a mark far out, and the centre too.", "Densities of states are of both spins, and are converged to about 5%, except beside narrow peaks and in dips. Those at the Fermi level are averaged over about 0.1 eV, so beside a steep edge they take in its tail.", "The rest of the states lies in shells that aren't named, such as most elements' outer s, or in no orbital, as between the atoms. Most metals' empty p shells aren't projected on, so their neighbours' counts and shares take in part of that weight.", "The empty d shell of Sr is projected on for the shares, and not for the counts.", "The d shell of Sr is wide enough to take in part of the neighbours' states, so its weight at the Fermi level can be too high.", "These states are calculated without spin–orbit coupling, which would split Ta 5d."], "structure": {"cell": {"a": 8.073}, "sites": [["Sr", "8c", 0.25, 0.25, 0.25], ["Ta", "4a", 0, 0, 0], ["Nb", "4b", 0.5, 0.5, 0.5], ["O", "24e", 0.2481, 0, 0]], "relaxed_in": "r²SCAN", "starting_structure": "a calculated one from the Alexandria database"}, "values": {"filled_shells": {"Ta 5d": {"electrons_per_atom": 2.8, "centre_eV": -6.28, "lower_mark_eV": -8.7, "upper_mark_eV": -0.4}, "Nb 4d": {"electrons_per_atom": 3.1, "centre_eV": -5.33, "lower_mark_eV": -8.7, "upper_mark_eV": -0.3}, "O 2p": {"electrons_per_atom": 5.0, "centre_eV": -6.5, "lower_mark_eV": -8.4, "upper_mark_eV": -5.0}}, "states_at_the_fermi_level_per_eV_per_atom": 0.24, "mean_states_per_eV_per_atom_in_ranges_from_the_fermi_level": {"−1.5 to 0 eV": 0.13, "−0.3 to 0 eV": 0.23, "0 to 0.3 eV": 0.29, "0 to 1.5 eV": 0.33}, "shares_at_the_fermi_level_percent": {"Nb 4d": 52, "Ta 5d": 28, "O 2p": 13, "Sr 4d": 5, "the rest": 2}, "states_at_the_fermi_level_per_eV_per_atom_of_its_element": {"Sr 4d": 0.054, "Ta 5d": 0.67, "Nb 4d": 1.25, "O 2p": 0.051}}, "ground_state": {"method": "r²SCAN", "program": "our DFT code", "energy_above_hull_meV_per_atom": 47, "magnetic_order": "none"}, "notes_on_the_results": {"notes": ["Within 1.5 eV of the Fermi level the density of states, per eV and atom and averaged over about 0.1 eV, is highest (0.47) at +0.60 eV. It stays above half of that from −0.08 to +1.18 eV. Unaveraged, it is under 0.002, as in a gap or a very light band, from about −4.38 to −1.23 eV."]}, "run_times": {"this_property": ["Our DFT code, r²SCAN single point with density of states, 2 runs (10 atoms, 8×8×8 k-mesh, 14×14×14 k-mesh for the density of states): 14 to 15 s each on 4 vCPUs (AMD EPYC).", "Of these, the runs added for the analysis of the shells (methods run: r²SCAN) used 56 vCPU-seconds.", "Of these, the runs added for the analysis of the Fermi level (methods run: r²SCAN) used 60 vCPU-seconds.", "A calculation may also rest on runs that weren't added for it."]}}